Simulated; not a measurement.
{"formula": "Nb4Rh5As5", "space_group": "I-4", "property": "electric field gradients and quadrupole couplings", "method": {"name": "r²SCAN", "program": "dft", "known_error": "In our tests on 74 crystals, 83 quadrupole couplings of various elements lay typically 10% from the measured ones, and within 25% four times in five, though small ones can be far off."}, "notes": ["The gradients are for atoms at rest. Vzz is the tensor's principal value of largest size. A coupling is the size of eQVzz/h, for the isotope's tabulated quadrupole moment Q (Stone, IAEA, INDC(NDS)-0833, 2021). A site's number counts its element's sites in the structure's order."], "structure": {"cell": {"a": 9.31, "c": 5.96}, "sites": [["Nb", "8g", 0.0991, 0.2008, 0.2519], ["Rh", "2a", 0, 0, 0], ["Rh", "8g", 0.1063, 0.7108, 0.4863], ["As", "2c", 0, 0.5, 0.25], ["As", "8g", 0.0935, 0.2102, 0.7534]], "relaxed_in": "r²SCAN", "starting_structure": "a calculated one from the Open Quantum Materials Database"}, "values": {"sites": {"Nb": {"Vzz_1e21_V_per_m2": 1.21, "asymmetry": 0.52, "isotope": "93Nb", "quadrupole_coupling_size_MHz": 9.35, "highest_NQR_line_MHz": 1.52}, "Rh1": {"Vzz_1e21_V_per_m2": -0.81, "asymmetry": 0.0}, "Rh2": {"Vzz_1e21_V_per_m2": -3.64, "asymmetry": 0.27}, "As1": {"Vzz_1e21_V_per_m2": -0.05, "asymmetry": 0.0, "Vzz_axis": "along c", "isotope": "75As", "quadrupole_coupling_size_MHz": 0.377, "highest_NQR_line_MHz": 0.188}, "As2": {"Vzz_1e21_V_per_m2": -5.08, "asymmetry": 0.58, "Vzz_axis": "at 90° to its shortest bond (to Rh)", "isotope": "75As", "quadrupole_coupling_size_MHz": 38.2, "highest_NQR_line_MHz": 20.2}}}, "ground_state": {"method": "r²SCAN", "program": "dft", "energy_above_hull_meV_per_atom": 17, "magnetic_order": "none"}, "notes_on_the_results": {"notes": ["By Löwdin's projections, As1's p orbital along the axis of Vzz holds 1.28 electrons, and the two across it 1.25 each on average; As2's p orbital along the axis of Vzz holds 1.28 electrons, and the two across it 1.21 each on average. These counts move charge from anions to cations, so they compare only between sites with like neighbours, and to about 0.03 electron. In our tests an imbalance of under 0.2 electron followed the gradient poorly.", "The remaining notes are on the crystal's structure and ground state.", "At its size, the gap in r²SCAN is typically 20 to 40% too narrow, by our tests, and can be under half the real one."]}, "run_times": {"this_property": ["r²SCAN single point with electric field gradients (14 atoms, 160 k-points): 29 s on 4 vCPUs (AMD EPYC).", "r²SCAN single point (14 atoms, 160 k-points): 44 s on 4 vCPUs (AMD EPYC).", "Together these used 4.9 vCPU-minutes."]}}